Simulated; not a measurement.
{"formula": "LaSiBO5", "space_group": "P3_1", "property": "Seebeck coefficient against doping and temperature", "of": {"carriers": "electrons"}, "method": {"name": "Boltzmann equation at a constant relaxation time, on r²SCAN's bands with spin–orbit coupling", "program": "The DFT code and BoltzTraP2 26.3.1"}, "notes": ["BoltzTraP2 interpolated the bands from 87 k-points that symmetry leaves distinct, and misses further points near the edges by about 1 meV.", "Each mass is that of one parabolic band with as many electrons and the same conductivity or Seebeck coefficient.", "The values without an axis are for grains of all orientations side by side.", "While one sign of carrier conducts, the coefficient depends on how the relaxation time changes with energy, and not on its length. The second set of values has scattering in proportion to the density of states, which in doped crystals missed measurements by more, nearly always falling short, and sometimes had the wrong sign.", "Doping only moves the Fermi level in the static crystal's bands, which is crude at 10²¹ per cm³. Phonon drag and polarons are left out, and whether the crystal can be so doped or so heated isn't calculated.", "The remaining notes are on the crystal's structure and ground state.", "The gap in r²SCAN is typically 20 to 30% too narrow, by our tests."], "caution": "Some of these results are doubtful; see the notes after them.", "structure": {"cell": {"a": 6.89, "c": 6.738}, "sites": [["La", "3a", -0.0008, 0.4093, 0], ["Si", "3a", -0.002, 0.4135, 0.5016], ["B", "3a", 0.1011, 0.1133, 0.3123], ["O", "3a", -0.0513, 0.9476, 0.4518], ["O", "3a", 0.1348, 0.6068, 0.6611], ["O", "3a", 0.1532, 0.3465, 0.361], ["O", "3a", 0.3324, 0.1414, 0.3137], ["O", "3a", 0.5458, 0.3987, 0.6716]], "relaxed_in": "r²SCAN", "starting_structure": "a measured one from the Crystallography Open Database"}, "values": {"net_doping_per_cm3": [1e+18, 1e+19, 1e+20, 1e+21], "seebeck_coefficient_microvolt_per_K": {"300 K": [-856, -657, -459, -261], "600 K": [-913, -715, -516, -318], "900 K": [-942, -743, -545, -346]}, "seebeck_coefficient_with_scattering_by_density_of_states_microvolt_per_K": {"300 K": [-848, -650, -452, -255], "600 K": [-914, -716, -518, -320], "900 K": [-944, -745, -547, -348]}, "seebeck_coefficient_by_axis_microvolt_per_K": {"a": {"300 K": [-891, -693, -494, -299], "600 K": [-944, -746, -547, -349], "900 K": [-964, -766, -567, -368]}, "c": {"300 K": [-837, -638, -440, -240], "600 K": [-886, -688, -489, -290], "900 K": [-917, -718, -520, -321]}}, "conductivity_over_relaxation_time_1e18_per_ohm_m_s": {"300 K": [0.00015, 0.0015, 0.015, 0.14], "600 K": [7.8e-05, 0.00078, 0.0078, 0.075], "900 K": [5.3e-05, 0.00053, 0.0053, 0.052]}, "conductivity_over_relaxation_time_by_axis_1e18_per_ohm_m_s": {"a": {"300 K": [7.8e-05, 0.00078, 0.0078, 0.075], "600 K": [5.5e-05, 0.00055, 0.0054, 0.054], "900 K": [4.2e-05, 0.00042, 0.0042, 0.042]}, "c": {"300 K": [0.00029, 0.0029, 0.029, 0.27], "600 K": [0.00012, 0.0012, 0.012, 0.12], "900 K": [7.5e-05, 0.00075, 0.0075, 0.073]}}, "fermi_level_above_the_conduction_band_bottom_eV": {"300 K": [-0.23, -0.17, -0.11, -0.05], "600 K": [-0.49, -0.37, -0.25, -0.13], "900 K": [-0.77, -0.59, -0.41, -0.23]}, "conductivity_mass_in_electron_masses": {"300 K": [190, 190, 190, 200], "600 K": [360, 360, 360, 370], "900 K": [530, 530, 530, 540]}, "seebeck_mass_in_electron_masses": {"300 K": [17, 17, 16, 16], "600 K": [13, 13, 13, 13], "900 K": [11, 11, 11, 11]}, "highest_power_factor_over_relaxation_time_1e10_W_per_m_K2_s": {"300 K": 0.95, "600 K": 0.76, "900 K": 0.62}, "doping_at_that_power_factor_per_cm3": {"300 K": 1e+21, "600 K": 1e+21, "900 K": 1e+21}, "seebeck_coefficient_at_that_power_factor_microvolt_per_K": {"300 K": -261, "600 K": -318, "900 K": -346}, "gap_of_these_bands_eV": 5.14}, "ground_state": {"method": "r²SCAN", "program": "dft", "energy_above_hull_meV_per_atom": 0, "magnetic_order": "none"}, "notes_on_the_results": {"notes": ["The electrons are so heavy that they may hop rather than move in bands, which the calculation assumes.", "The bands have a gap of 5.14 eV, against a gap of 5.19 eV without spin–orbit coupling. r²SCAN puts empty f bands too low and filled ones too high, so these results would be unreliable if the narrow f bands of La lay near a band edge, which this calculation doesn't tell.", "Within 0.3 eV of their bottom, the conduction bands have minima at L (one valley, with one spin), at A (one valley, with one spin, 0.01 eV higher), at L (one valley, 0.03 eV higher), at Γ (one valley, 0.05 eV higher) and further off at other points. Valleys with a barrier of under 15 meV between them count as one. Where the coupling parts the spins, a valley that is named for a point may lie beside it.", "The highest power factor is sought among the dopings of 10¹⁷ to 10²¹ per cm³ that give the coefficient the carriers' own sign, and leave the Fermi level within 0.5 eV of the gap. At 300, 600 and 900 K it is still rising at one of those limits.", "The remaining notes are on the crystal's structure and ground state.", "The crystal's relaxation moved far from the starting structure."], "on_the_method": {"known_error": "In our only tests with gaps over 1 eV in r²SCAN, on three oxides and TiCoSb, whose gaps reach 2.2 eV, it fell short of all 14 measured coefficients, typically by a third."}}, "run_times": {"this_property": ["r²SCAN+SOC single point with band energies, 2 runs (24 atoms, 4×4×4 k-mesh): 37 s (bands at 28 k-points) and 1.7 min (bands at 99 k-points) on 16 vCPUs (AMD EPYC).", "BoltzTraP2, band interpolation and Boltzmann transport (24 atoms, 60 bands, 87 irreducible k-points): 9 s on 4 vCPUs (AMD EPYC).", "BoltzTraP2, band interpolation and search for valleys (24 atoms, 60 bands, 87 irreducible k-points): 4 s on 4 vCPUs (AMD EPYC).", "Together these used 38 vCPU-minutes."]}}